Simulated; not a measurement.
{"material": "amorphous Al₅₄Hf₄₆ oxide", "family": "amorphous high-κ oxides", "design": {"base": "Al", "second": "Hf", "second_percent": 46, "third": null, "third_percent": 0, "fourth": null, "fourth_percent": 0, "nitrogen": 0}, "nominal_atomic_percent": {"Al": 19.78, "Hf": 16.85, "O": 63.37}, "method": "One cell of this glass, which learned potentials quenched from the melt and DFT then relaxed. One cell's values scatter about the glass's. Springs kept the hot anions from pairing. So fast a quench leaves more disorder than a real glass has, and the composition may really crystallise or unmix. VASP then calculated the cells in r²SCAN+rVV10 at one k-point, without spin. A cell counts as relaxed if no force is over 0.15 eV/Å. A learned potential proposes how the ions follow a strain or a field, and directions in which it slides are pinned. That can leave one cell's modulus a fifth too high. The moduli are Voigt's averages, an upper bound. Neighbours are counted within 1.32 times the cation's usual distance to its three nearest anions, and their means are over the cations. The mean bond length averages each kind of bond's median. The formation energy is from the elements' crystals and molecules, whose runs had their own cutoff and k-meshes, with no correction. The electrons' responses are plain r²SCAN's. The spectrum is of independent electrons on a finer mesh, with the empty bands raised by HSE06's shift. Tauc's line is fitted where α is 30,000 to 200,000 per cm, and no gap is given where it ends well below the cells' lowest transitions. The index is at 633 nm, from ε∞ in a finite field, with that spectrum's dispersion.", "check_against_measurements": {"summary": "Against measurements on dense films and bulk glasses of oxides and oxynitrides, this method's mean error, and its root-mean-square error in a change, were: density 1% low and 5% (45 cases); Young's modulus 18% low and 21% (29 cases); index 1% high and 3% (34 cases); dielectric constant κ 3% low and 37% (76 cases); Tauc gap 13% low and 23% (31 cases, and 1 with no value). Over amorphous materials of all sorts, they were 1% high and 2% for 50 bond lengths, and 1% high and 13% for 53 coordination numbers. No formation energy or thermal conductivity was compared.", "properties": {"density": {"bar": "met", "least_change_taken_as_resolved": "12%"}, "Young's modulus": {"bar": "missed, with an error in a change of 21% (23% among films), against a bar of 11% and 64% for predicting no change", "least_change_taken_as_resolved": "26%"}, "refractive index": {"bar": "missed, with an error in a change of 4.1% among films, against a bar of 3.5% and 19% for predicting no change", "least_change_taken_as_resolved": "7%"}, "dielectric constant κ": {"bar": "missed, with an error in a change of 37% (45% among films), against a bar of 15% and 90% for predicting no change", "least_change_taken_as_resolved": "57%"}, "Tauc gap": {"bar": "missed, with an error in a change of 23%, against a bar of 9% and 39% for predicting no change", "least_change_taken_as_resolved": "26%"}, "mean bond length": {"bar": "missed, with an error in a change of 2.7% among films, against a bar of 2% and 22% for predicting no change", "least_change_taken_as_resolved": "4%"}, "mean coordination number": {"bar": "missed, with an error in a change of 13% (15% among films), against a bar of 10% and 69% for predicting no change", "least_change_taken_as_resolved": "17%"}}}, "atoms_in_the_cell": {"Al": 20, "Hf": 17, "O": 64}, "density_g_per_cm3": 6.918, "youngs_modulus_gpa": 156.335, "mean_coordination": 5.649, "mean_bond_length_angstrom": 1.996, "formation_energy_ev_per_atom": -3.494, "static_dielectric_constant": 13.638, "refractive_index": 1.932, "tauc_gap_ev": 5.864, "bulk_modulus_gpa": 152.956, "shear_modulus_gpa": 58.788, "electronic_dielectric_constant": 3.649, "hse06_gap_between_levels_at_gamma_ev": 5.768, "failures": [], "structure_from_the_learned_potential": {"cubic_cell_side_angstrom": 10.359, "positions_angstrom": {"Al": [[3.544, 1.274, 2.498], [7.2, 3.447, 4.337], [9.449, 2.699, 6.816], [2.898, 0.059, 8.075], [2.873, 7.176, 8.21], [9.785, 7.353, 6.048], [6.136, 9.354, 5.346], [9.05, 9.372, 4.466], [9.132, 10.229, 7.769], [5.124, 1.96, 9.844], [8.034, 5.05, 6.238], [0.382, 4.022, 9.436], [1.076, 5.178, 6.466], [6.449, 4.602, 1.56], [2.898, 3.088, 7.861], [2.001, 8.594, 6.097], [9.621, 1.695, 2.807], [5.379, 6.554, 6.461], [3.283, 8.644, 0.485], [5.21, 9.407, 2.535]], "Hf": [[1.043, 4.699, 3.689], [8.967, 9.329, 0.851], [8.318, 2.097, 9.86], [6.339, 7.484, 0.624], [8.812, 7.05, 9.013], [5.938, 9.506, 8.34], [4.035, 3.749, 4.987], [5.449, 4.783, 8.798], [8.558, 6.645, 3.092], [1.191, 1.016, 10.315], [3.321, 3.86, 1.187], [1.215, 1.45, 5.295], [3.836, 6.963, 3.508], [1.238, 9.314, 3.163], [0.983, 6.54, 0.657], [6.649, 1.715, 2.082], [6.089, 1.985, 6.928]], "O": [[4.811, 5.852, 4.916], [6.53, 5.37, 7.006], [6.062, 3.651, 2.948], [2.397, 1.992, 1.184], [1.493, 7.0, 7.02], [9.315, 3.28, 8.428], [5.394, 0.182, 6.419], [6.746, 6.163, 2.289], [8.112, 2.261, 3.501], [10.275, 2.632, 0.163], [9.284, 8.493, 7.45], [0.307, 3.47, 5.833], [3.354, 8.693, 7.443], [5.286, 0.731, 3.168], [2.319, 0.578, 3.749], [1.958, 10.341, 6.489], [1.579, 4.346, 8.003], [7.612, 10.135, 4.97], [4.803, 2.296, 1.19], [9.98, 5.595, 9.739], [4.924, 8.557, 9.787], [9.485, 8.611, 2.83], [6.81, 9.189, 1.739], [3.879, 3.374, 9.461], [7.536, 8.739, 9.496], [5.77, 2.691, 5.116], [2.604, 8.142, 4.468], [3.39, 3.024, 3.252], [2.396, 9.802, 9.695], [6.566, 1.005, 0.054], [2.403, 4.975, 5.244], [7.964, 5.055, 4.465], [8.409, 7.63, 4.88], [4.245, 6.156, 7.798], [0.498, 10.25, 1.48], [10.277, 8.097, 10.09], [8.594, 1.0, 1.478], [4.575, 3.539, 7.162], [3.693, 9.972, 1.69], [9.911, 1.03, 6.653], [8.394, 7.297, 0.99], [7.506, 0.674, 7.909], [10.28, 5.801, 2.375], [10.118, 0.442, 3.979], [0.146, 5.967, 5.026], [2.626, 7.117, 9.919], [2.036, 1.659, 8.501], [6.433, 2.949, 8.822], [0.328, 8.727, 5.203], [0.495, 2.855, 3.273], [9.581, 0.315, 9.458], [5.054, 5.051, 0.545], [1.944, 7.978, 1.834], [2.785, 2.486, 6.013], [9.22, 5.966, 7.155], [7.546, 3.434, 0.848], [1.684, 4.598, 0.313], [6.928, 6.135, 9.461], [4.567, 7.689, 1.762], [4.594, 0.81, 8.576], [2.731, 5.437, 2.595], [5.254, 8.502, 4.084], [7.882, 3.206, 6.2], [6.088, 8.146, 6.75]]}}, "structure_relaxed_by_dft": {"cubic_cell_side_angstrom": 10.334, "positions_angstrom": {"Al": [[3.531, 1.264, 2.495], [7.192, 3.421, 4.328], [9.431, 2.698, 6.785], [2.889, 0.062, 8.048], [2.866, 7.16, 8.196], [9.76, 7.346, 6.034], [6.116, 9.329, 5.344], [9.017, 9.355, 4.458], [9.121, 10.209, 7.739], [5.109, 1.964, 9.816], [8.021, 5.038, 6.22], [0.38, 4.007, 9.413], [1.068, 5.191, 6.454], [6.429, 4.588, 1.568], [2.89, 3.089, 7.827], [1.999, 8.586, 6.088], [9.619, 1.67, 2.762], [5.373, 6.543, 6.445], [3.269, 8.612, 0.488], [5.196, 9.38, 2.533]], "Hf": [[1.035, 4.669, 3.703], [8.943, 9.302, 0.845], [8.282, 2.084, 9.82], [6.321, 7.46, 0.625], [8.792, 7.031, 8.995], [5.928, 9.499, 8.342], [4.046, 3.758, 4.964], [5.433, 4.778, 8.778], [8.542, 6.627, 3.086], [1.181, 1.007, 10.279], [3.31, 3.847, 1.192], [1.211, 1.471, 5.26], [3.819, 6.945, 3.495], [1.23, 9.285, 3.169], [0.972, 6.507, 0.668], [6.634, 1.7, 2.07], [6.067, 1.977, 6.912]], "O": [[4.809, 5.841, 4.903], [6.52, 5.355, 6.991], [6.042, 3.644, 2.957], [2.404, 1.972, 1.162], [1.483, 6.994, 7.01], [9.295, 3.265, 8.401], [5.37, 0.174, 6.416], [6.719, 6.15, 2.294], [8.112, 2.259, 3.461], [10.24, 2.623, 0.17], [9.26, 8.473, 7.433], [0.298, 3.489, 5.791], [3.351, 8.674, 7.429], [5.261, 0.73, 3.168], [2.312, 0.576, 3.736], [1.961, 10.329, 6.463], [1.568, 4.339, 7.976], [7.587, 10.128, 4.973], [4.805, 2.303, 1.186], [9.949, 5.572, 9.715], [4.904, 8.539, 9.769], [9.459, 8.584, 2.823], [6.797, 9.163, 1.746], [3.867, 3.371, 9.431], [7.522, 8.715, 9.482], [5.759, 2.666, 5.102], [2.596, 8.122, 4.465], [3.374, 3.009, 3.243], [2.386, 9.769, 9.668], [6.537, 0.977, 0.035], [2.403, 4.98, 5.238], [7.959, 5.035, 4.448], [8.375, 7.622, 4.874], [4.233, 6.143, 7.773], [0.489, 10.253, 1.495], [10.257, 8.076, 10.072], [8.562, 0.991, 1.447], [4.565, 3.542, 7.132], [3.683, 9.938, 1.691], [9.901, 1.035, 6.628], [8.381, 7.262, 0.986], [7.504, 0.691, 7.894], [10.253, 5.764, 2.375], [10.084, 0.435, 3.966], [0.148, 5.982, 5.003], [2.62, 7.087, 9.904], [2.028, 1.662, 8.475], [6.413, 2.945, 8.8], [0.325, 8.714, 5.192], [0.52, 2.815, 3.272], [9.563, 0.306, 9.428], [5.04, 5.041, 0.549], [1.935, 7.949, 1.837], [2.777, 2.497, 5.99], [9.217, 5.943, 7.137], [7.505, 3.412, 0.841], [1.668, 4.571, 0.312], [6.912, 6.119, 9.442], [4.553, 7.664, 1.754], [4.575, 0.818, 8.552], [2.719, 5.415, 2.59], [5.234, 8.475, 4.083], [7.861, 3.194, 6.179], [6.089, 8.128, 6.75]]}}, "run_times": ["melt and quench on the learned potential PET-MAD-S 1.6 (with VASP's single points, to correct its pressure), 6 runs (101 atoms): 4,055 to 6,193 s each on 4 vCPUs (AMD EPYC, Intel Xeon).", "r²SCAN+rVV10 relaxation in VASP, 6 runs (101 atoms): 301 to 980 s each on 16 vCPUs (AMD EPYC).", "r²SCAN response to a field in VASP, 4 runs (101 atoms): 1,013 to 2,770 s each on 16 vCPUs (AMD EPYC, Intel Xeon).", "r²SCAN+rVV10 force constants in VASP, 4 runs (101 atoms): 649 to 679 s each on 16 vCPUs (AMD EPYC).", "r²SCAN+rVV10 elastic constants in VASP, 6 runs (101 atoms): 771 to 1,378 s each on 16 vCPUs (AMD EPYC).", "HSE06 levels in VASP, 4 runs (101 atoms): 131 to 300 s each on 16 vCPUs (AMD EPYC).", "r²SCAN optical spectrum in VASP, 4 runs (101 atoms): 551 to 977 s each on 16 vCPUs (AMD EPYC)."]}